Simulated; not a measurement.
{"fragment": "PH", "formula": "PH", "face": "CoAl(110)", "about": "Part of a network of reactions for the thermal atomic layer deposition of CoAl on itself. The slab was cut from the crystal at rev-vdW-DF2's lattice (a = 2.839 Å), and is 6.2 Å thick, with its lowest 50% of atoms held and Al and Co outermost. It's the face that NiAl and RhAl have lowest in rev-vdW-DF2, and its surface energy is 5% above that of CoAl's own lowest, (210), at the middle of the film's range of chemical potentials. In rev-vdW-DF2's tests of this slab with Cl, CO and an adatom, a finer k-mesh than the energies' moved an energy of adsorption by up to 0.02 eV (0.8%), a wider cell (where the site was the same) by 0.006 eV (0.3%), and more held layers by 0.04 eV (1.9%), where the percentages are of those energies' mean size. The clean slab has no moment in rev-vdW-DF2, but r²SCAN+rVV10 has a magnetic state that is 41 meV an atom lower, which isn't used.", "method": "Plane-wave PAW DFT. rev-vdW-DF2 made the structures and vibrations, from starts that learned potentials proposed, and r²SCAN+rVV10, optB88-vdW and RPBE are single points on those structures. optB88-vdW is close kin to rev-vdW-DF2, so their agreement shows little, and RPBE has no dispersion, so it binds large fragments too weakly. A star marks what is adsorbed. Each fragment is alone in its cell on a clean face, where a film that grows is crowded and rough. Energies are electronic, with no zero-point energy unless they say so. The slab is Al32Co32, with its lowest 32 atoms held, in a cell of 0.91 nm² by 22.5 Å, with a dipole correction. Its k-mesh is 2×2 shifted for structures and 3×3 shifted for energies, which are extrapolated from a Gaussian smearing of 0.2 eV. Each energy had a search for lower electronic states. rev-vdW-DF2's also tested for a magnet, and the other methods have spin only where it found one. Free molecules and solids were relaxed in rev-vdW-DF2 too, in cells and meshes of their own, and each method has one cutoff for them and the slab. Atoms count as bonded within 1.22 times the sum of their covalent radii plus 0.1 Å, and hollows of different stacking aren't told apart. Wavenumbers are with the slab held still, so by the reduced mass the stretch of a bond to one of its atoms is too low, by up to about half where that atom is much the lighter.", "search": "The learned potential PET-MAD relaxed 32 starts, which were made by docking it at random sites. It then tried 16 changes to the lowest. Another learned potential relaxed 48 more starts. DFT relaxed 2 of the proposed structures.", "known_errors": ["Against 9 binding energies of H, O and small molecules on Ru, Rh and Ir, derived from measurements, the mean absolute error was 0.33 eV (29% of the mean size) in rev-vdW-DF2, 0.49 (43%) in r²SCAN+rVV10, 0.33 (29%) in optB88-vdW and 0.29 (25%) in RPBE. In rev-vdW-DF2, all of them were too strong. RPBE's error is mostly that of NH₃ and two alkanes, which it binds too weakly or not at all. In rev-vdW-DF2, 7 differences between them of over 0.2 eV (0.61 on average) were 25% off, and 100% had the right sign. So rev-vdW-DF2 missed our pass mark (0.2 eV and 25%, with differences under 50% off and 85% right in sign). Trends between faces are barely tested. No measured case had a halogen, a precursor or a large ligand, or was on Mo or a compound.", "A random 75 early fragments were searched again, about three times as hard and from another seed. In rev-vdW-DF2 that found a state over 0.1 eV lower (3% of a mean formation energy) in 6 of them, by at most 0.8 eV. The larger ones among them had had about 50 to 65 starts on PET-MAD, where later ones have 112."], "first_starts_that_became_something_else_on_PET-MAD": {"H* + P*": 12}, "formation_energy_eV": {"reaction": "PH3(g) → PH* + H2(g)", "rev-vdW-DF2": -1.61, "r²SCAN+rVV10": -1.87, "optB88-vdW": -1.5, "RPBE": -1.14, "range": "0.73 eV, 48% of their mean size (0.37 eV without RPBE)", "signs": "agree"}, "in_rev-vdW-DF2": {"bonded": "P to 2 Al and 2 Co", "bonds_to_the_slab_Å": {"P1–Co(s)": [2.12, 2.12], "P1–Al(s)": [2.56, 2.56]}, "own_bonds_Å": {"P1–H2": 1.43}, "bader_charge_e": -0.68, "bader_charges_e": {"P1": -0.28, "H2": -0.4}, "work_function_eV": {"clean": 5.0, "with_it": 4.7}, "d_band_centre_of_the_bonded_atoms_when_clean_eV": -0.72, "largest_move_of_a_slab_atom_Å": 0.11, "wavenumbers_cm-1": "140 256 272 359 515 2238", "poses_and_their_eV_above_it_on_the_structures_mesh": [["P to 2 Al and 2 Co", 0.0], ["P to 2 Al and 2 Co", 0.07]], "structure_Å": "P1 0.00 0.00 1.44; H2 -0.01 0.01 2.87; Al(s) 1.73 -1.22 -0.01; Al(s) -1.72 1.22 -0.01; Co(s) -0.82 -1.16 -0.14; Co(s) 0.82 1.15 -0.14"}, "run_times": ["a search for a fragment's poses with the learned potential PET-MAD (66 atoms): 136 s on 16 vCPUs (Intel Xeon).", "relaxations with a learned potential, and not DFT (66 atoms): 4 s on one shared H100.", "rev-vdW-DF2 relaxation of a slab, 3 runs (64 to 66 atoms): 17 to 70 s each on 16 vCPUs (AMD EPYC, Intel Xeon).", "rev-vdW-DF2 single point on a slab, with a search for lower electronic states, 3 runs (64 to 66 atoms): 11 to 305 s each on 16 vCPUs (AMD EPYC).", "r²SCAN+rVV10 single point on a slab, with a search for lower electronic states, 2 runs (64 to 66 atoms): 62 s each on 16 vCPUs (AMD EPYC).", "optB88-vdW single point on a slab, with a search for lower electronic states, 2 runs (64 to 66 atoms): 23 to 26 s each on 16 vCPUs (AMD EPYC).", "RPBE single point on a slab, with a search for lower electronic states, 2 runs (64 to 66 atoms): 15 to 18 s each on 16 vCPUs (AMD EPYC).", "rev-vdW-DF2 force constants of an adsorbate by finite differences in the DFT code (66 atoms): 110 s on 16 vCPUs (AMD EPYC)."]}